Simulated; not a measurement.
{"fragment": "AlH3(N(CH3)3)", "formula": "AlC3H12N", "covered_by": "F*, 12 in the cell, or 11.6 a nm²", "face": "Ir(111)", "about": "Part of a network of reactions for the thermal atomic layer deposition of Ir on itself. The slab was cut from the crystal at rev-vdW-DF2's lattice (a = 3.859 Å), and is 11.1 Å thick, with its lowest 67% of atoms held. In rev-vdW-DF2's tests of this slab with Cl, CO and an adatom, a finer k-mesh than the energies' moved an energy of adsorption by up to 0.02 eV (1.0%), a wider cell (where the site was the same) by 0.05 eV (2.3%), and more held layers by 0.06 eV (2.9%), where the percentages are of those energies' mean size.", "method": "Plane-wave PAW DFT in our DFT code. rev-vdW-DF2 made the structures and vibrations, from starts that learned potentials proposed, and r²SCAN+rVV10, optB88-vdW and RPBE are single points on those structures. optB88-vdW is close kin to rev-vdW-DF2, so their agreement shows little. RPBE has no dispersion, so it binds large fragments too weakly, to the slab and to each other. A star marks what is adsorbed. Energies are electronic, with no zero-point energy unless they say so. PET-MAD ran with D3 dispersion. The slab is Ir96, with its lowest 64 atoms held, in a cell of 1.03 nm² by 30 Å, with a dipole correction. Its k-mesh is 2×2 shifted for structures and 3×3 shifted for energies, which are extrapolated from a Gaussian smearing of 0.2 eV. Each energy had a search for lower electronic states. rev-vdW-DF2's also tested for a magnet, and the other methods have spin only where it found one. In a bond or a structure the slab's atoms are marked (s) and the layer's (l), and z is from the slab's highest atom under the layer alone. Atoms count as bonded within 1.22 times the sum of their covalent radii plus 0.1 Å, and hollows of different stacking aren't told apart. Wavenumbers are with the slab held still, so by the reduced mass the stretch of a bond to one of its atoms is too low, by up to about half where that atom is much the lighter. The layer is held still too, so the stretch of a heavy atom's bond to one of its light atoms can be several times too low. The layer's copies are spectators, and whatever the equation names is added to them. Every structure has that same count, which stay whole on the slab but are arranged anew, and its energy is taken against the layer alone, as its own search arranged it, which needn't be the lowest way. What is added can squeeze the spectators into the rest of a small cell, which can cost more than on a wide face at this coverage. Only a metal atom that is added, bare or in a complex, may bond to spectators, and not if one of its ligands is their like. Any other bond to one counts as another species, and so as another step. Whether such a layer would form, or last at a process's temperature, isn't tested here.", "the_layer_alone_in_rev-vdW-DF2": {"copies_by_their_bonds": {"F to 1 Ir": 12}}, "known_errors": ["Against 9 binding energies of H, O and small molecules on Ru, Rh and Ir, derived from measurements, the mean absolute error was 0.33 eV (29% of the mean size) in rev-vdW-DF2, 0.49 (43%) in r²SCAN+rVV10, 0.33 (29%) in optB88-vdW and 0.29 (25%) in RPBE. In rev-vdW-DF2, all of them were too strong. RPBE's error is mostly that of NH₃ and two alkanes, which it binds too weakly or not at all. In rev-vdW-DF2, 7 differences between them of over 0.2 eV (0.61 on average) were 25% off, and 100% had the right sign. So rev-vdW-DF2 missed our pass mark (0.2 eV and 25%, with differences under 50% off and 85% right in sign). Trends between faces are barely tested. No measured case had a halogen, a precursor or a large ligand, or was on Mo or a compound.", "In all 26 whole reactions that were checked against tabulated enthalpies (of metal halides, carbonyls and RuO₄), all four methods put the way from the gaseous precursor to the film too far uphill, by a mean 1.6 to 1.9 eV a molecule (47% to 57% of the mean size). Their spread doesn't show this error, and how it's shared among the steps is unknown.", "That check is of clean faces. Among spectators only two values were checked, water's binding among O on Ru and CO's barrier to burning among O on Rh (with 0.44 of a layer, against the measured 0.5), and the mean absolute error was 0.18 eV (20% of the mean size) in rev-vdW-DF2, 0.33 (37%) in r²SCAN+rVV10, 0.18 (21%) in optB88-vdW and 0.27 (30%) in RPBE. These are too few for a pass.", "A lower arrangement may exist. A fragment that is no step's reactant has seldom had such a start.", "Of 161 random states and tops on covered faces, a search twice as long from another seed found one lower by over 0.1 eV for 29 (18%), by 1.12 eV at most, and only a higher one for 25. It found one for 1 of the 2 that had none.", "In 14 random cases with no spin in the narrower cells, VASP's r²SCAN+rVV10 gave the saddles' heights over their two ends within 0.008 eV of this program's on average (1.0% of their mean size), and 0.04 eV at worst."], "search": "The learned potential PET-MAD relaxed 56 starts, and then 32 changes to the lowest. The starts brought the free molecule down onto the layer or into a hole in it, or took its poses from the clean face, so a lower form may lie behind a barrier. Some were set aside, as it broke up (14 starts); a spectator rose out of contact with the slab (2 starts). Another learned potential relaxed the lowest again. DFT relaxed 3 of the proposed structures.", "reaction": "AlH3(N(CH3)3)(g) → AlH3(N(CH3)3)*", "its_energy_eV": {"covered": {"rev-vdW-DF2": -6.66, "r²SCAN+rVV10": -7.57, "optB88-vdW": -6.62, "RPBE": -5.17, "range": "2.40 eV, 37% of their mean size (0.95 eV without RPBE)", "signs": "agree"}}, "in_rev-vdW-DF2": {"bonded": "Al to 3 Ir; H to 1 Ir (×3)", "bonds_to_the_slab_Å": {"Al1–Ir(s)": [2.47, 2.48, 2.48], "H15–Ir(s)": [1.64], "H16–Ir(s)": [1.64], "H17–Ir(s)": [1.64]}, "own_bonds_Å": {"Al1–N6": 1.92, "C2–N6": 1.5, "N6–C7": 1.5, "N6–C11": 1.5, "Al1–H15": 1.92, "Al1–H16": 1.92, "Al1–H17": 1.92}, "bader_charge_e": 1.83, "bader_charges_e": {"Al1": 2.3, "C2": 0.24, "N6": -1.2, "C7": 0.24, "C11": 0.24}, "work_function_eV": {"the_layer_alone": 8.29, "with_it": 5.53}, "wavenumbers_cm-1": "59 63 68 158 162 174 251 254 267 310 312 402 403 415 497 500 510 610 791 840 856 857 947 949 1039 1092 1093 1214 1215 1246 1401 1402 1433 1438 1439 1441 1463 1463 1471 1983 1986 1995 2944 2945 2946 3027 3028 3028 3040 3041 3042", "to_the_nearest_spectators_Å": ["H17–F(l) 2.47", "H17–F(l) 2.47", "H15–F(l) 2.48"], "structure_Å": "Al1 0.00 0.00 1.85; C2 0.03 1.41 4.26; H3 -0.86 1.94 3.89; H4 0.04 1.41 5.36; H5 0.94 1.91 3.88; N6 0.01 -0.01 3.77; C7 -1.24 -0.70 4.25; H8 -1.25 -1.73 3.88; H9 -1.23 -0.70 5.35; H10 -2.12 -0.16 3.88; C11 1.23 -0.74 4.25; H12 2.13 -0.23 3.88; H13 1.23 -0.75 5.35; H14 1.20 -1.77 3.87; H15 -0.01 1.90 1.59; H16 -1.65 -0.94 1.59; H17 1.65 -0.95 1.58; Ir(s) -1.41 -0.79 -0.02; Ir(s) 1.39 -0.80 -0.02; Ir(s) -0.02 1.62 -0.02; F(l) 4.09 -0.82 1.92; F(l) 2.76 -3.13 1.92; F(l) -1.34 3.97 1.92"}, "notes": ["So that value says nothing of the layer's effect, and isn't given."], "doubts": ["Some of these results are doubtful; see the notes after them."], "notes_on_the_results": {"doubts": ["On PET-MAD 16 of 56 starts of AlH3(N(CH3)3)* broke up, so it may split where it reaches the slab, as most of those starts put it in a ready hole in the layer. Its state is only the lowest that stayed whole."]}, "run_times": ["a search for a fragment's layers with the learned potential PET-MAD (118 atoms): 2,085 s on 16 vCPUs (AMD EPYC).", "anneals by molecular dynamics, and relaxations with a learned potential, and not DFT (108 atoms): 127 s on one shared H100.", "relaxations with a learned potential, and not DFT, 2 runs (108 to 125 atoms): 1 to 2 s each on one shared H100.", "rev-vdW-DF2 relaxation of a slab in our DFT code, 7 runs (108 to 125 atoms): 71 to 1,092 s each on 16 vCPUs (AMD EPYC, Intel Xeon).", "rev-vdW-DF2 single point on a slab in our DFT code, with a search for lower electronic states, 5 runs (108 to 125 atoms): 86 to 1,017 s each on 16 vCPUs (AMD EPYC, Intel Xeon).", "a search for a fragment's poses with the learned potential PET-MAD (113 atoms): 2,632 s on 16 vCPUs (Intel Xeon).", "a search for a fragment's poses among spectators with the learned potential PET-MAD (125 atoms): 2,131 s on 16 vCPUs (Intel Xeon).", "r²SCAN+rVV10 single point on a slab in our DFT code, with a search for lower electronic states, 3 runs (108 to 125 atoms): 534 to 1,545 s each on 16 vCPUs (Intel Xeon).", "optB88-vdW single point on a slab in our DFT code, with a search for lower electronic states, 3 runs (108 to 125 atoms): 103 to 164 s each on 16 vCPUs (AMD EPYC, Intel Xeon).", "RPBE single point on a slab in our DFT code, with a search for lower electronic states, 3 runs (108 to 125 atoms): 83 to 125 s each on 16 vCPUs (AMD EPYC, Intel Xeon).", "rev-vdW-DF2 force constants of an adsorbate by finite differences in our DFT code, 3 runs (125 atoms): 1,422 to 3,351 s each on 16 vCPUs (AMD EPYC, Intel Xeon).", "rev-vdW-DF2 relaxation with a molecule's height held in our DFT code, with the learned potential PET-MAD choosing the steps (125 atoms): 219 s on 16 vCPUs (AMD EPYC)."]}